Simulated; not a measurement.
{"formula": "Lu2WO6", "space_group": "P2/c", "property": "shifts of the vibrations at Γ with pressure", "method": {"name": "harmonic modes at Γ, from force constants by perturbation theory in r²SCAN, in cells with 2% less and more volume, with the shape and atoms relaxed", "program": "The DFT code, with our own scripts for the modes and their slopes", "known_error": "In our tests on 14 insulators without moments, half of 62 measured slopes, all under 10 cm⁻¹ per GPa, were met within 0.4, and nine in ten within 1.1."}, "notes": ["A Grüneisen parameter is −d ln ν/d ln V, and a slope is that times the frequency over the bulk modulus, both at zero pressure and 0 K.", "In our tests, two codes' Grüneisen parameters differed by up to 0.15 for lines above 170 cm⁻¹, and mostly by up to 0.4 for those from 90 to 150, and none under 90 was compared. For a line near 90 cm⁻¹ that pressure softens fast, they were −5.9 and −4.4.", "Polar modes are taken at their transverse frequencies.", "The cell's angles change too, so the axes' changes needn't add up to the volume's.", "The values leave out spin–orbit coupling.", "The remaining notes are on the crystal's structure and ground state.", "In a wide-gap oxide of Ti, V, Nb, Ta, Mo or W, the gap in r²SCAN is typically 0 to 15% below the measured edge of absorption, by our tests.", "With spin–orbit coupling a gap in r²SCAN is usually too narrow, so it needn't be nearer the real one than the gap without."], "caution": "The crystal's structure or ground state is in some doubt; see the notes after the results.", "structure": {"cell": {"a": 7.536, "b": 5.258, "c": 11.195, "beta": 104.74}, "sites": [["Lu", "2e", 0, 0.1833, 0.25], ["Lu", "2f", 0.5, 0.2395, 0.25], ["Lu", "4g", 0.2963, 0.3167, 0.9213], ["W", "4g", 0.2213, 0.2438, 0.6132], ["O", "4g", 0.012, 0.142, 0.8863], ["O", "4g", 0.1326, 0.3466, 0.4499], ["O", "4g", 0.2105, 0.4827, 0.2291], ["O", "4g", 0.2894, 0.036, 0.7744], ["O", "4g", 0.3476, 0.0332, 0.0696], ["O", "4g", 0.4396, 0.4588, 0.604]], "relaxed_in": "r²SCAN", "starting_structure": "a measured one from the Crystallography Open Database"}, "values": {"highest_mode_slope_cm-1_per_GPa": 3.6, "highest_mode_gruneisen_parameter": 0.76, "least_gruneisen_parameter_of_modes_from_50_cm-1": -0.3, "modes": [{"frequency_cm-1": 67, "symmetry": "Bg", "allowed_in": "Raman", "gruneisen_parameter": 1.3, "slope_cm-1_per_GPa": 0.5, "kinetic_energy_and_motion": "Lu 67%, W 26%"}, {"frequency_cm-1": 73, "symmetry": "Ag", "allowed_in": "Raman", "gruneisen_parameter": -0.3, "slope_cm-1_per_GPa": -0.1, "kinetic_energy_and_motion": "Lu 61%, W 26%"}, {"frequency_cm-1": 80, "symmetry": "Bu", "allowed_in": "infrared", "gruneisen_parameter": 2.1, "slope_cm-1_per_GPa": 0.9, "kinetic_energy_and_motion": "Lu 71%, W 21%"}, {"frequency_cm-1": 83, "symmetry": "Au", "allowed_in": "infrared", "gruneisen_parameter": 0.9, "slope_cm-1_per_GPa": 0.4, "kinetic_energy_and_motion": "Lu 65%, W 28%"}, {"frequency_cm-1": 86, "symmetry": "Bg", "allowed_in": "Raman", "gruneisen_parameter": 1.7, "slope_cm-1_per_GPa": 0.8, "kinetic_energy_and_motion": "Lu 75%, W 16%"}, {"frequency_cm-1": 89, "symmetry": "Ag", "allowed_in": "Raman", "gruneisen_parameter": 2.0, "slope_cm-1_per_GPa": 1.0, "kinetic_energy_and_motion": "Lu 61%, W 31%"}, {"frequency_cm-1": 100, "symmetry": "Ag", "allowed_in": "Raman", "gruneisen_parameter": 1.4, "slope_cm-1_per_GPa": 0.8, "kinetic_energy_and_motion": "Lu 68%, W 26%"}, {"frequency_cm-1": 102, "symmetry": "Bg", "allowed_in": "Raman", "gruneisen_parameter": 2.3, "slope_cm-1_per_GPa": 1.3, "kinetic_energy_and_motion": "Lu 81%, W 16%"}, {"frequency_cm-1": 103, "symmetry": "Bu", "allowed_in": "infrared", "gruneisen_parameter": 1.8, "slope_cm-1_per_GPa": 1.0, "kinetic_energy_and_motion": "Lu 84%"}, {"frequency_cm-1": 107, "symmetry": "Bu", "allowed_in": "infrared", "gruneisen_parameter": 2.2, "slope_cm-1_per_GPa": 1.4, "kinetic_energy_and_motion": "Lu 91%"}, {"frequency_cm-1": 109, "symmetry": "Bg", "allowed_in": "Raman", "gruneisen_parameter": 2.5, "slope_cm-1_per_GPa": 1.5, "kinetic_energy_and_motion": "Lu 87%"}, {"frequency_cm-1": 113, "symmetry": "Ag", "allowed_in": "Raman", "gruneisen_parameter": 1.8, "slope_cm-1_per_GPa": 1.1, "kinetic_energy_and_motion": "Lu 78%, W 18%"}, {"frequency_cm-1": 113, "symmetry": "Bg", "allowed_in": "Raman", "gruneisen_parameter": 3.0, "slope_cm-1_per_GPa": 1.9, "kinetic_energy_and_motion": "Lu 87%"}, {"frequency_cm-1": 119, "symmetry": "Bg", "allowed_in": "Raman", "gruneisen_parameter": 1.4, "slope_cm-1_per_GPa": 0.9, "kinetic_energy_and_motion": "Lu 79%"}, {"frequency_cm-1": 121, "symmetry": "Au", "allowed_in": "infrared", "gruneisen_parameter": 1.8, "slope_cm-1_per_GPa": 1.2, "kinetic_energy_and_motion": "Lu 89%"}, {"frequency_cm-1": 130, "symmetry": "Ag", "allowed_in": "Raman", "gruneisen_parameter": 2.2, "slope_cm-1_per_GPa": 1.6, "kinetic_energy_and_motion": "Lu 88%"}, {"frequency_cm-1": 131, "symmetry": "Bu", "allowed_in": "infrared", "gruneisen_parameter": 3.1, "slope_cm-1_per_GPa": 2.2, "kinetic_energy_and_motion": "Lu 74%, W 17%"}, {"frequency_cm-1": 140, "symmetry": "Au", "allowed_in": "infrared", "gruneisen_parameter": 1.3, "slope_cm-1_per_GPa": 1.0, "kinetic_energy_and_motion": "Lu 67%, W 27%"}, {"frequency_cm-1": 142, "symmetry": "Bu", "allowed_in": "infrared", "gruneisen_parameter": 1.9, "slope_cm-1_per_GPa": 1.5, "kinetic_energy_and_motion": "Lu 78%, W 16%"}, {"frequency_cm-1": 145, "symmetry": "Au", "allowed_in": "infrared", "gruneisen_parameter": 2.0, "slope_cm-1_per_GPa": 1.6, "kinetic_energy_and_motion": "Lu 65%, W 28%"}, {"frequency_cm-1": 146, "symmetry": "Bg", "allowed_in": "Raman", "gruneisen_parameter": 1.7, "slope_cm-1_per_GPa": 1.4, "kinetic_energy_and_motion": "Lu 55%, W 34%"}, {"frequency_cm-1": 154, "symmetry": "Bu", "allowed_in": "infrared", "gruneisen_parameter": 1.0, "slope_cm-1_per_GPa": 0.9, "kinetic_energy_and_motion": "Lu 47%, W 29%, O 24%"}, {"frequency_cm-1": 160, "symmetry": "Au", "allowed_in": "infrared", "gruneisen_parameter": 1.1, "slope_cm-1_per_GPa": 1.0, "kinetic_energy_and_motion": "Lu 63%, W 27%"}, {"frequency_cm-1": 163, "symmetry": "Bg", "allowed_in": "Raman", "gruneisen_parameter": 1.4, "slope_cm-1_per_GPa": 1.2, "kinetic_energy_and_motion": "W 53%, Lu 28%, O 19%; shifts WO₆ groups"}, {"frequency_cm-1": 164, "symmetry": "Ag", "allowed_in": "Raman", "gruneisen_parameter": 1.5, "slope_cm-1_per_GPa": 1.4, "kinetic_energy_and_motion": "W 48%, O 27%, Lu 25%; shifts WO₆ groups"}, {"frequency_cm-1": 165, "symmetry": "Bu", "allowed_in": "infrared", "gruneisen_parameter": 1.8, "slope_cm-1_per_GPa": 1.7, "kinetic_energy_and_motion": "Lu 48%, O 35%, W 17%"}, {"frequency_cm-1": 167, "symmetry": "Au", "allowed_in": "infrared", "gruneisen_parameter": 0.8, "slope_cm-1_per_GPa": 0.8, "kinetic_energy_and_motion": "W 48%, O 34%, Lu 18%; shifts WO₆ groups"}, {"frequency_cm-1": 171, "symmetry": "Ag", "allowed_in": "Raman", "gruneisen_parameter": 1.41, "slope_cm-1_per_GPa": 1.4, "kinetic_energy_and_motion": "Lu 37%, W 32%, O 31%"}, {"frequency_cm-1": 172, "symmetry": "Au", "allowed_in": "infrared", "gruneisen_parameter": 1.64, "slope_cm-1_per_GPa": 1.6, "kinetic_energy_and_motion": "Lu 43%, O 34%, W 23%"}, {"frequency_cm-1": 179, "symmetry": "Bg", "allowed_in": "Raman", "gruneisen_parameter": 1.9, "slope_cm-1_per_GPa": 1.9, "kinetic_energy_and_motion": "Lu 45%, W 35%, O 21%"}, {"frequency_cm-1": 180, "symmetry": "Bu", "allowed_in": "infrared", "gruneisen_parameter": 2.07, "slope_cm-1_per_GPa": 2.1, "kinetic_energy_and_motion": "Lu 51%, W 30%, O 19%"}, {"frequency_cm-1": 190, "symmetry": "Ag", "allowed_in": "Raman", "gruneisen_parameter": 2.22, "slope_cm-1_per_GPa": 2.4, "kinetic_energy_and_motion": "Lu 41%, W 36%, O 24%"}, {"frequency_cm-1": 193, "symmetry": "Bg", "allowed_in": "Raman", "gruneisen_parameter": 1.52, "slope_cm-1_per_GPa": 1.6, "kinetic_energy_and_motion": "Lu 67%, W 25%"}, {"frequency_cm-1": 231, "symmetry": "Bu", "allowed_in": "infrared", "gruneisen_parameter": 1.01, "slope_cm-1_per_GPa": 1.3, "kinetic_energy_and_motion": "O 87%"}, {"frequency_cm-1": 232, "symmetry": "Au", "allowed_in": "infrared", "gruneisen_parameter": 0.89, "slope_cm-1_per_GPa": 1.2, "kinetic_energy_and_motion": "O 70%, W 18%"}, {"frequency_cm-1": 232, "symmetry": "Ag", "allowed_in": "Raman", "gruneisen_parameter": 1.29, "slope_cm-1_per_GPa": 1.7, "kinetic_energy_and_motion": "O 87%"}, {"frequency_cm-1": 241, "symmetry": "Bg", "allowed_in": "Raman", "gruneisen_parameter": 1.36, "slope_cm-1_per_GPa": 1.9, "kinetic_energy_and_motion": "O 92%; turns WO₆ groups"}, {"frequency_cm-1": 248, "symmetry": "Au", "allowed_in": "infrared", "gruneisen_parameter": 0.89, "slope_cm-1_per_GPa": 1.2, "kinetic_energy_and_motion": "O 74%, W 17%"}, {"frequency_cm-1": 259, "symmetry": "Bu", "allowed_in": "infrared", "gruneisen_parameter": 0.57, "slope_cm-1_per_GPa": 0.8, "kinetic_energy_and_motion": "O 71%, W 18%"}, {"frequency_cm-1": 264, "symmetry": "Ag", "allowed_in": "Raman", "gruneisen_parameter": 1.54, "slope_cm-1_per_GPa": 2.3, "kinetic_energy_and_motion": "O 74%"}, {"frequency_cm-1": 269, "symmetry": "Bg", "allowed_in": "Raman", "gruneisen_parameter": 1.83, "slope_cm-1_per_GPa": 2.8, "kinetic_energy_and_motion": "O 93%; bends WO₆ groups"}, {"frequency_cm-1": 278, "symmetry": "Ag", "allowed_in": "Raman", "gruneisen_parameter": 1.63, "slope_cm-1_per_GPa": 2.5, "kinetic_energy_and_motion": "O 96%; bends WO₆ groups"}, {"frequency_cm-1": 284, "symmetry": "Bu", "allowed_in": "infrared", "gruneisen_parameter": 1.45, "slope_cm-1_per_GPa": 2.3, "kinetic_energy_and_motion": "O 75%, W 17%"}, {"frequency_cm-1": 286, "symmetry": "Au", "allowed_in": "infrared", "gruneisen_parameter": 1.22, "slope_cm-1_per_GPa": 2.0, "kinetic_energy_and_motion": "O 95%; turns WO₆ groups"}, {"frequency_cm-1": 287, "symmetry": "Bg", "allowed_in": "Raman", "gruneisen_parameter": 1.05, "slope_cm-1_per_GPa": 1.7, "kinetic_energy_and_motion": "O 93%; bends WO₆ groups"}, {"frequency_cm-1": 288, "symmetry": "Ag", "allowed_in": "Raman", "gruneisen_parameter": 1.39, "slope_cm-1_per_GPa": 2.2, "kinetic_energy_and_motion": "O 74%, W 18%"}, {"frequency_cm-1": 289, "symmetry": "Au", "allowed_in": "infrared", "gruneisen_parameter": 1.76, "slope_cm-1_per_GPa": 2.9, "kinetic_energy_and_motion": "O 96%; bends WO₆ groups"}, {"frequency_cm-1": 293, "symmetry": "Bu", "allowed_in": "infrared", "gruneisen_parameter": 1.97, "slope_cm-1_per_GPa": 3.2, "kinetic_energy_and_motion": "O 91%; stretches Lu–O"}, {"frequency_cm-1": 296, "symmetry": "Bu", "allowed_in": "infrared", "gruneisen_parameter": 0.71, "slope_cm-1_per_GPa": 1.2, "kinetic_energy_and_motion": "O 90%; bends WO₆ groups"}, {"frequency_cm-1": 314, "symmetry": "Bg", "allowed_in": "Raman", "gruneisen_parameter": 1.31, "slope_cm-1_per_GPa": 2.3, "kinetic_energy_and_motion": "O 88%; turns WO₆ groups"}, {"frequency_cm-1": 318, "symmetry": "Au", "allowed_in": "infrared", "gruneisen_parameter": 1.11, "slope_cm-1_per_GPa": 2.0, "kinetic_energy_and_motion": "O 94%; bends WO₆ groups"}, {"frequency_cm-1": 324, "symmetry": "Bu", "allowed_in": "infrared", "gruneisen_parameter": 1.63, "slope_cm-1_per_GPa": 3.0, "kinetic_energy_and_motion": "O 84%; bends WO₆ groups"}, {"frequency_cm-1": 330, "symmetry": "Au", "allowed_in": "infrared", "gruneisen_parameter": 1.38, "slope_cm-1_per_GPa": 2.5, "kinetic_energy_and_motion": "O 97%; bends WO₆ groups"}, {"frequency_cm-1": 339, "symmetry": "Ag", "allowed_in": "Raman", "gruneisen_parameter": 1.47, "slope_cm-1_per_GPa": 2.8, "kinetic_energy_and_motion": "O 99%; bends WO₆ groups"}, {"frequency_cm-1": 349, "symmetry": "Bg", "allowed_in": "Raman", "gruneisen_parameter": 1.7, "slope_cm-1_per_GPa": 3.3, "kinetic_energy_and_motion": "O 97%; stretches Lu–O"}, {"frequency_cm-1": 351, "symmetry": "Bu", "allowed_in": "infrared", "gruneisen_parameter": 1.74, "slope_cm-1_per_GPa": 3.4, "kinetic_energy_and_motion": "O 88%; bends WO₆ groups"}, {"frequency_cm-1": 361, "symmetry": "Bg", "allowed_in": "Raman", "gruneisen_parameter": 1.32, "slope_cm-1_per_GPa": 2.7, "kinetic_energy_and_motion": "O 87%; bends WO₆ groups"}, {"frequency_cm-1": 370, "symmetry": "Ag", "allowed_in": "Raman", "gruneisen_parameter": 1.19, "slope_cm-1_per_GPa": 2.5, "kinetic_energy_and_motion": "O 96%; bends WO₆ groups"}, {"frequency_cm-1": 376, "symmetry": "Bg", "allowed_in": "Raman", "gruneisen_parameter": 1.53, "slope_cm-1_per_GPa": 3.2, "kinetic_energy_and_motion": "O 97%; bends WO₆ groups"}, {"frequency_cm-1": 383, "symmetry": "Bu", "allowed_in": "infrared", "gruneisen_parameter": 1.64, "slope_cm-1_per_GPa": 3.5, "kinetic_energy_and_motion": "O 99%; bends WO₆ groups"}, {"frequency_cm-1": 394, "symmetry": "Au", "allowed_in": "infrared", "gruneisen_parameter": 1.41, "slope_cm-1_per_GPa": 3.1, "kinetic_energy_and_motion": "O 83%; bends WO₆ groups"}, {"frequency_cm-1": 410, "symmetry": "Ag", "allowed_in": "Raman", "gruneisen_parameter": 1.35, "slope_cm-1_per_GPa": 3.1, "kinetic_energy_and_motion": "O 97%"}, {"frequency_cm-1": 411, "symmetry": "Au", "allowed_in": "infrared", "gruneisen_parameter": 1.02, "slope_cm-1_per_GPa": 2.4, "kinetic_energy_and_motion": "O 99%; stretches Lu–O"}, {"frequency_cm-1": 413, "symmetry": "Bu", "allowed_in": "infrared", "gruneisen_parameter": 1.12, "slope_cm-1_per_GPa": 2.6, "kinetic_energy_and_motion": "O 96%; bends WO₆ groups"}, {"frequency_cm-1": 415, "symmetry": "Au", "allowed_in": "infrared", "gruneisen_parameter": 1.58, "slope_cm-1_per_GPa": 3.7, "kinetic_energy_and_motion": "O 98%; stretches Lu–O"}, {"frequency_cm-1": 424, "symmetry": "Bg", "allowed_in": "Raman", "gruneisen_parameter": 1.54, "slope_cm-1_per_GPa": 3.7, "kinetic_energy_and_motion": "O 88%; bends WO₆ groups"}, {"frequency_cm-1": 433, "symmetry": "Ag", "allowed_in": "Raman", "gruneisen_parameter": 1.15, "slope_cm-1_per_GPa": 2.8, "kinetic_energy_and_motion": "O 98%; bends WO₆ groups"}, {"frequency_cm-1": 447, "symmetry": "Ag", "allowed_in": "Raman", "gruneisen_parameter": 1.4, "slope_cm-1_per_GPa": 3.5, "kinetic_energy_and_motion": "O 91%; bends WO₆ groups"}, {"frequency_cm-1": 450, "symmetry": "Bg", "allowed_in": "Raman", "gruneisen_parameter": 1.19, "slope_cm-1_per_GPa": 3.0, "kinetic_energy_and_motion": "O 99%; bends WO₆ groups"}, {"frequency_cm-1": 462, "symmetry": "Bu", "allowed_in": "infrared", "gruneisen_parameter": 1.3, "slope_cm-1_per_GPa": 3.4, "kinetic_energy_and_motion": "O 96%; bends WO₆ groups"}, {"frequency_cm-1": 464, "symmetry": "Au", "allowed_in": "infrared", "gruneisen_parameter": 1.2, "slope_cm-1_per_GPa": 3.1, "kinetic_energy_and_motion": "O 95%; bends WO₆ groups"}, {"frequency_cm-1": 465, "symmetry": "Bg", "allowed_in": "Raman", "gruneisen_parameter": 1.17, "slope_cm-1_per_GPa": 3.1, "kinetic_energy_and_motion": "O 95%; bends WO₆ groups"}, {"frequency_cm-1": 473, "symmetry": "Ag", "allowed_in": "Raman", "gruneisen_parameter": 1.21, "slope_cm-1_per_GPa": 3.2, "kinetic_energy_and_motion": "O 92%; bends WO₆ groups"}, {"frequency_cm-1": 475, "symmetry": "Bu", "allowed_in": "infrared", "gruneisen_parameter": 1.46, "slope_cm-1_per_GPa": 3.9, "kinetic_energy_and_motion": "O 93%; bends WO₆ groups"}, {"frequency_cm-1": 491, "symmetry": "Au", "allowed_in": "infrared", "gruneisen_parameter": 1.34, "slope_cm-1_per_GPa": 3.7, "kinetic_energy_and_motion": "O 98%; stretches Lu–O"}, {"frequency_cm-1": 503, "symmetry": "Bg", "allowed_in": "Raman", "gruneisen_parameter": 1.16, "slope_cm-1_per_GPa": 3.3, "kinetic_energy_and_motion": "O 98%; bends WO₆ groups"}, {"frequency_cm-1": 506, "symmetry": "Ag", "allowed_in": "Raman", "gruneisen_parameter": 1.0, "slope_cm-1_per_GPa": 2.8, "kinetic_energy_and_motion": "O 98%; bends WO₆ groups"}, {"frequency_cm-1": 526, "symmetry": "Ag", "allowed_in": "Raman", "gruneisen_parameter": 1.07, "slope_cm-1_per_GPa": 3.2, "kinetic_energy_and_motion": "O 99%; bends WO₆ groups"}, {"frequency_cm-1": 527, "symmetry": "Bg", "allowed_in": "Raman", "gruneisen_parameter": 1.04, "slope_cm-1_per_GPa": 3.1, "kinetic_energy_and_motion": "O 99%; bends WO₆ groups"}, {"frequency_cm-1": 529, "symmetry": "Au", "allowed_in": "infrared", "gruneisen_parameter": 1.13, "slope_cm-1_per_GPa": 3.4, "kinetic_energy_and_motion": "O 99%; bends WO₆ groups"}, {"frequency_cm-1": 529, "symmetry": "Bu", "allowed_in": "infrared", "gruneisen_parameter": 1.17, "slope_cm-1_per_GPa": 3.5, "kinetic_energy_and_motion": "O 100%; bends WO₆ groups"}, {"frequency_cm-1": 559, "symmetry": "Bu", "allowed_in": "infrared", "gruneisen_parameter": 1.15, "slope_cm-1_per_GPa": 3.6, "kinetic_energy_and_motion": "O 98%; bends WO₆ groups"}, {"frequency_cm-1": 563, "symmetry": "Ag", "allowed_in": "Raman", "gruneisen_parameter": 1.23, "slope_cm-1_per_GPa": 3.9, "kinetic_energy_and_motion": "O 98%; stretches W–O antisymmetrically"}, {"frequency_cm-1": 573, "symmetry": "Bu", "allowed_in": "infrared", "gruneisen_parameter": 1.09, "slope_cm-1_per_GPa": 3.5, "kinetic_energy_and_motion": "O 99%; stretches Lu–O"}, {"frequency_cm-1": 576, "symmetry": "Bg", "allowed_in": "Raman", "gruneisen_parameter": 1.18, "slope_cm-1_per_GPa": 3.8, "kinetic_energy_and_motion": "O 100%; bends WO₆ groups"}, {"frequency_cm-1": 584, "symmetry": "Au", "allowed_in": "infrared", "gruneisen_parameter": 1.09, "slope_cm-1_per_GPa": 3.6, "kinetic_energy_and_motion": "O 99%; bends WO₆ groups"}, {"frequency_cm-1": 598, "symmetry": "Ag", "allowed_in": "Raman", "gruneisen_parameter": 1.32, "slope_cm-1_per_GPa": 4.4, "kinetic_energy_and_motion": "O 98%; stretches Lu–O"}, {"frequency_cm-1": 600, "symmetry": "Bu", "allowed_in": "infrared", "gruneisen_parameter": 1.21, "slope_cm-1_per_GPa": 4.1, "kinetic_energy_and_motion": "O 98%; stretches W–O antisymmetrically"}, {"frequency_cm-1": 601, "symmetry": "Au", "allowed_in": "infrared", "gruneisen_parameter": 1.12, "slope_cm-1_per_GPa": 3.8, "kinetic_energy_and_motion": "O 99%; bends WO₆ groups"}, {"frequency_cm-1": 606, "symmetry": "Bg", "allowed_in": "Raman", "gruneisen_parameter": 1.0, "slope_cm-1_per_GPa": 3.4, "kinetic_energy_and_motion": "O 97%; bends WO₆ groups"}, {"frequency_cm-1": 630, "symmetry": "Ag", "allowed_in": "Raman", "gruneisen_parameter": 1.0, "slope_cm-1_per_GPa": 3.5, "kinetic_energy_and_motion": "O 98%; bends WO₆ groups"}, {"frequency_cm-1": 638, "symmetry": "Au", "allowed_in": "infrared", "gruneisen_parameter": 1.04, "slope_cm-1_per_GPa": 3.7, "kinetic_energy_and_motion": "O 99%; bends WO₆ groups"}, {"frequency_cm-1": 644, "symmetry": "Bg", "allowed_in": "Raman", "gruneisen_parameter": 1.19, "slope_cm-1_per_GPa": 4.3, "kinetic_energy_and_motion": "O 97%; stretches W–O antisymmetrically"}, {"frequency_cm-1": 656, "symmetry": "Bu", "allowed_in": "infrared", "gruneisen_parameter": 0.98, "slope_cm-1_per_GPa": 3.6, "kinetic_energy_and_motion": "O 97%; stretches W–O antisymmetrically"}, {"frequency_cm-1": 673, "symmetry": "Bg", "allowed_in": "Raman", "gruneisen_parameter": 0.97, "slope_cm-1_per_GPa": 3.7, "kinetic_energy_and_motion": "O 93%; stretches W–O antisymmetrically"}, {"frequency_cm-1": 677, "symmetry": "Ag", "allowed_in": "Raman", "gruneisen_parameter": 1.09, "slope_cm-1_per_GPa": 4.1, "kinetic_energy_and_motion": "O 98%; stretches W–O antisymmetrically"}, {"frequency_cm-1": 693, "symmetry": "Au", "allowed_in": "infrared", "gruneisen_parameter": 1.0, "slope_cm-1_per_GPa": 3.9, "kinetic_energy_and_motion": "O 95%; stretches W–O antisymmetrically"}, {"frequency_cm-1": 701, "symmetry": "Bg", "allowed_in": "Raman", "gruneisen_parameter": 1.0, "slope_cm-1_per_GPa": 4.0, "kinetic_energy_and_motion": "O 95%; stretches W–O antisymmetrically"}, {"frequency_cm-1": 717, "symmetry": "Ag", "allowed_in": "Raman", "gruneisen_parameter": 0.92, "slope_cm-1_per_GPa": 3.7, "kinetic_energy_and_motion": "O 93%; stretches W–O antisymmetrically"}, {"frequency_cm-1": 738, "symmetry": "Bu", "allowed_in": "infrared", "gruneisen_parameter": 0.87, "slope_cm-1_per_GPa": 3.6, "kinetic_energy_and_motion": "O 97%; stretches W–O antisymmetrically"}, {"frequency_cm-1": 788, "symmetry": "Au", "allowed_in": "infrared", "gruneisen_parameter": 0.82, "slope_cm-1_per_GPa": 3.6, "kinetic_energy_and_motion": "O 93%; stretches W–O antisymmetrically"}, {"frequency_cm-1": 838, "symmetry": "Bg", "allowed_in": "Raman", "gruneisen_parameter": 0.72, "slope_cm-1_per_GPa": 3.4, "kinetic_energy_and_motion": "O 99%; stretches W–O"}, {"frequency_cm-1": 840, "symmetry": "Au", "allowed_in": "infrared", "gruneisen_parameter": 0.72, "slope_cm-1_per_GPa": 3.4, "kinetic_energy_and_motion": "O 98%; stretches W–O"}, {"frequency_cm-1": 840, "symmetry": "Ag", "allowed_in": "Raman", "gruneisen_parameter": 0.74, "slope_cm-1_per_GPa": 3.5, "kinetic_energy_and_motion": "O 99%; stretches W–O symmetrically"}, {"frequency_cm-1": 842, "symmetry": "Bu", "allowed_in": "infrared", "gruneisen_parameter": 0.76, "slope_cm-1_per_GPa": 3.6, "kinetic_energy_and_motion": "O 99%; stretches W–O"}], "bulk_modulus_GPa": 178, "percent_change_of_axes_for_1_percent_of_volume": {"a": 0.35, "b": 0.28, "c": 0.33}}, "ground_state": {"method": "r²SCAN", "program": "dft", "energy_above_hull_meV_per_atom": 0, "magnetic_order": "none"}, "notes_on_the_results": {"notes": ["A separate calculation of its harmonic spectrum, by frozen waves, found no imaginary mode at its own wavevectors.", "The remaining notes are on the crystal's structure and ground state.", "Learned potentials relaxed some other structures of this formula and put them higher, and DFT didn't calculate them, so one may still be lower.", "The ground state's band edges weren't searched for again with spin–orbit coupling, so its gap with that may be too wide."]}, "run_times": {"this_property": ["r²SCAN relaxation in a fixed cell, 7 runs (36 atoms, 96 k-points): from 41 s (3 steps) to 69 s (6 steps) on 16 vCPUs (AMD EPYC), summing to 6.4 min.", "r²SCAN DFPT Γ-point phonons with their ground state, 3 runs (36 atoms, 24 k-points): 2.1 to 2.3 min each on 16 vCPUs (AMD EPYC), summing to 6.6 min.", "Together these used 3.5 vCPU-hours."]}}